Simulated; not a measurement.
{"formula": "Sr3SnS4", "space_group": "Pmm2", "property": "Mössbauer parameters", "of": {"nucleus": "119Sn"}, "method": {"name": "r²SCAN+rVV10", "program": "dft", "known_error": "In our tests its isomer shifts missed 27 measured ones by 0.12 mm/s on average, and its splittings were typically a quarter off, and too large for tin(II)."}, "notes": ["The parameters are for atoms at rest. Velocities are for the γ ray of 23.87 keV. The splitting has the sign of eQVzz, for the excited level's tabulated quadrupole moment Q of −132 mb (Stone, IAEA, INDC(NDS)-0833, 2021).", "The isomer shift is against CaSnO₃ or SnO₂, from the density at the nucleus by a straight line that is fitted to the measured shifts of 27 sites. How well it ranks similar crystals hasn't been tested.", "Spin–orbit coupling is left out, which can move the gradients at and beside Sn. In our tests it moved some heavy elements' by next to nothing, and Bi's in Bi₂Se₃ by over half."], "caution": "The crystal's structure or ground state is in some doubt; see the notes after the results.", "values": {"sites": {"Sn": {"isomer_shift_mm_per_s": 3.73, "quadrupole_splitting_mm_per_s": -0.57, "Vzz_1e21_V_per_m2": 6.62, "asymmetry": 0.42, "Vzz_axis": "along b (towards a neighbouring S)"}}}, "structure": {"cell": {"a": 4.207, "b": 11.939, "c": 4.259}, "sites": [["Sr", "1a", 0, 0, 0], ["Sr", "2h", 0.5, 0.2536, 0.4984], ["Sn", "1b", 0, 0.5, 0.0011], ["S", "1c", 0.5, 0, 0.4997], ["S", "1d", 0.5, 0.5, 0.4058], ["S", "2g", 0, 0.252, 0.0009]], "relaxed_in": "r²SCAN+rVV10", "starting_structure": "a calculated one from the Open Quantum Materials Database"}, "ground_state": {"method": "r²SCAN+rVV10", "program": "dft", "energy_above_hull_meV_per_atom": 28, "magnetic_order": "none"}, "notes_on_the_results": {"notes": ["By Löwdin's projections, Sn's valence shell holds 1.83 s and 1.64 p electrons, of which the p orbital along the axis of Vzz holds 0.52 electrons, and the two across it 0.56 each on average. These counts move charge from anions to cations, so they compare only between sites with like neighbours, and to about 0.03 electron. In our tests an imbalance of under 0.2 electron followed the gradient poorly. In a few test crystals an s electron was worth about +3.6 mm/s of shift, and a p electron −0.4.", "The remaining notes are on the crystal's structure and ground state.", "At its size, the gap in r²SCAN+rVV10 is typically 20 to 40% too narrow, by our tests, and can be under half the real one."]}, "run_times": {"this_property": ["r²SCAN+rVV10 single point with electric field gradients (8 atoms, 196 k-points): 17 s on 4 vCPUs (AMD EPYC).", "r²SCAN+rVV10 single point (8 atoms, 196 k-points): 23 s on 4 vCPUs (AMD EPYC).", "Together these used 2.7 vCPU-minutes."]}}